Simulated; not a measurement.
{"formula": "CaMn3O6", "space_group": "Cmc2_1", "property": "magnetic ground state among collinear orders", "method": {"name": "r²SCAN+U (U = 1.7 eV on Mn)", "program": "dft", "known_error": "On oxides and halides with a U in our tests, it told rightly whether a magnet has a net moment or is an antiferromagnet in 158 of 184, missed measured ordered moments by 0.3 μB on average, and gave an order to 10 of 11 that really have none. Its competing phases and elements may have used any of our builds. Put on one zero, their energies agreed within 0.13 meV per atom in nine of ten, but about one magnetic run in fifty ended in another state."}, "notes": ["The moments are spins alone, and a site's is that within a sphere whose radius is about 0.4 of its atom's shortest bond.", "A label such as Mn1 counts that element's sites, in the structure's order.", "The polarisation is averaged over about 0.1 eV."], "caution": "Some of these results are doubtful; see the notes after them.", "structure": {"cell": {"a": 7.259, "b": 12.858, "c": 4.919}, "sites": [["Ca", "4a", 0, 0.2136, 0], ["Mn", "4a", 0, 0.3991, 0.4465], ["Mn", "8b", 0.181, 0.0632, 0.5447], ["O", "4a", 0, 0.0371, 0.8606], ["O", "4a", 0, 0.1609, 0.4518], ["O", "8b", 0.1812, 0.4513, 0.7033], ["O", "8b", 0.1858, 0.3352, 0.2321]], "relaxed_in": "r²SCAN+U (U = 1.7 eV on Mn)", "starting_structure": "a calculated one from the Alexandria database"}, "values": {"magnetic_order": "ferromagnetic", "kind_of_order_is_decided_in_this_method": false, "net_moment_μB_per_formula_unit": 11.0, "magnetisation_T": 1.12, "site_moments_μB": {"Mn1": 3.38, "Mn2": 3.01, "O1": -0.07, "O2": -0.05}, "spin_polarisation_at_fermi_level_percent": 100, "whole_band_gap_of_the_insulating_spin_eV": 3.79, "list_of_orders": [{"order": "parallel spins", "energy_meV_per_magnetic_atom": 0}, {"order": "spins opposed in none of the Mn2–Mn2 pairs at 2.63 Å, none at 2.95 Å, none of the Mn1–Mn2 pairs at 3.08 Å, none at 3.78 Å, none of the Mn2–Mn2 pairs at 3.95 Å and all of the Mn1–Mn2 pairs at 4.54 Å", "energy_meV_per_magnetic_atom": 0.2}, {"order": "spins opposed in all of the Mn2–Mn2 pairs at 2.63 Å, all at 2.95 Å, none of the Mn1–Mn2 pairs at 3.08 Å, none at 3.78 Å, none of the Mn2–Mn2 pairs at 3.95 Å and half of the Mn1–Mn2 pairs at 4.54 Å", "energy_meV_per_magnetic_atom": 15.3}, {"order": "spins opposed in none of the Mn2–Mn2 pairs at 2.63 Å, all at 2.95 Å, all of the Mn1–Mn2 pairs at 3.08 Å, all at 3.78 Å, all of the Mn2–Mn2 pairs at 3.95 Å and all of the Mn1–Mn2 pairs at 4.54 Å", "energy_meV_per_magnetic_atom": 127}]}, "ground_state": {"method": "r²SCAN+U", "program": "dft", "energy_above_hull_meV_per_atom": 112}, "notes_on_the_results": {"notes": ["By their coarse meshes of k-points, the list's energies can be several meV off.", "Another structure of this formula, a measured one (COD 4001598) in space group P2_1/c, lies 102 meV per atom below the crystal.", "The magnetic order is undecided, since the lowest states are too close to rank with confidence. One of them has opposed spins and no net moment, and the values are for another. The pairs that O bridges at over 140° are Mn–O–Mn at 3.78 Å (150°) and 3.95 Å (147°).", "This is the lowest state found from 14 collinear starts. The list's distances and energies, per Mn, are from rougher runs with fewer k-points, on the structure relaxed from parallel spins. With the full k-points, and relaxed only where that promised a gain, the best other state lies 0.2 meV per Mn higher. The list leaves out further states, from +25 up.", "The electrons with a U may settle in several states, and this is the lowest that a search found in this cell.", "It is a half-metal, with its gap in the minority spin.", "The crystal comes out as a metal with its U, which suits insulators: a U favours moments, and an order of charges or orbitals that would open a gap can be missed."]}}